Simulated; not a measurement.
{"formula": "Cu4InP10", "space_group": "R3m", "property": "relaxed structure and formation energy", "method": {"name": "r²SCAN", "program": "dft", "known_error": "On compounds other than oxides and halides in our tests, it missed measured formation enthalpies by 0.06 eV per atom and volumes by 1.6% on average. Its competing phases and elements may have used any of our builds. Put on one zero, their energies agreed within 0.13 meV per atom in nine of ten, but about one magnetic run in fifty ended in another state."}, "notes": ["The hull is built from a list of measured and predicted phases of these elements, in the same method. Most of those were relaxed by a learned potential and then loosely by DFT, which in a few left the potential's cell as it was.", "In our tests the cohesive energies of 22 transition metals missed by 0.4 eV per atom on average, and a compound carries its elements' errors in proportion.", "The states at the Fermi level are averaged over about 0.1 eV.", "A label such as Cu1 counts that element's sites, in the structure's order.", "Our list of phases has no other structure of this formula, so none was compared."], "values": {"formation_energy_eV_per_atom": -0.163, "energy_above_hull_meV_per_atom": 31, "cohesive_energy_eV_per_atom": 3.62, "band_gap_eV": 0.0, "states_at_fermi_level_per_eV_per_atom": 0.31, "unenhanced_sommerfeld_coefficient_mJ_per_K2_per_mol_of_atoms": 0.73, "density_g_per_cm3": 4.15, "volume_Å3_per_atom": 18.12, "magnetic_order": "none", "dimensions_of_bonding": 3, "is_polar": true, "nearest_neighbours_Å": {"P–P": 2.18, "Cu–P": 2.23, "In–P": 2.73}, "neighbours": {"Cu1": "4 P at 2.26 Å [CuP₄ tetrahedron]", "Cu2": "3 P (2 at 2.23 and 1 at 2.24 Å) and 1 In at 2.93 Å [CuP₃, with angles of 111 and 113°]", "In": "3 P at 2.73 Å and 3 Cu at 2.93 Å", "P1 and P4": "3 P at 2.18 to 2.19 Å and 1 Cu at 2.26 Å", "P2": "2 P at 2.19 Å, 1 Cu at 2.24 Å and 1 In at 2.73 Å", "P3": "2 P at 2.18 and 2.19 Å and 2 Cu at 2.23 Å"}, "shortest_distances_of_other_pairs_Å": {"Cu–Cu": 3.55}, "lowest_mixture_of_other_formulas": [{"formula": "CuP2", "space_group": "P2_1/c", "share_of_atoms": 0.667, "formation_energy_eV_per_atom": -0.169, "structure_is_from": "the Materials Project"}, {"formula": "Cu2P7", "space_group": "C2/m", "share_of_atoms": 0.2, "formation_energy_eV_per_atom": -0.154, "structure_is_from": "the Materials Project"}, {"formula": "InP", "space_group": "F-43m", "share_of_atoms": 0.133, "formation_energy_eV_per_atom": -0.378, "structure_is_from": "the Materials Project"}], "energy_above_that_mixture_meV_per_atom": 31}, "structure": {"cell": {"a": 7.285, "c": 17.74}, "sites": [["Cu", "3a", 0, 0, 0], ["Cu", "9b", 0.1711, 0.8289, 0.4598], ["In", "3a", 0, 0, 0.5719], ["P", "3a", 0, 0, 0.1272], ["P", "9b", 0.1629, 0.8371, 0.3336], ["P", "9b", 0.1705, 0.8295, 0.8354], ["P", "9b", 0.1698, 0.8302, 0.9587]], "relaxed_in": "r²SCAN", "before_relaxation": {"source": "a calculated one, made by putting other elements into a structure from the Materials Project or the Crystallography Open Database and relaxing it with the learned potential PET-OMat", "space_group": "R3m", "cell": {"a": 7.284, "c": 17.821}, "sites": [["Cu", "3a", 0, 0, 0], ["Cu", "9b", 0.1562, 0.8438, 0.4626], ["In", "3a", 0, 0, 0.5758], ["P", "3a", 0, 0, 0.1278], ["P", "9b", 0.1618, 0.8382, 0.3347], ["P", "9b", 0.1692, 0.8308, 0.8346], ["P", "9b", 0.1704, 0.8296, 0.9576]]}}, "notes_on_the_results": {"notes": ["DFT reaches this structure both by itself and after a learned potential has taken the relaxation's first steps. No distortion of lower symmetry was looked for, except any that an order of spins or orbitals brings, so the crystal may be unstable against one.", "Through its 4 P, Cu1 shares no corner. Through its 3 P, Cu2 shares corners with 2 Cu (Cu–P–Cu 105°) and 1 In. Through its 3 P, In shares corners with 3 Cu.", "The formation energy is relative to fcc Cu, tetragonal In and black P (measured enthalpies usually start from red P or else from white P, which lies higher).", "No moments survive from a start with parallel spins.", "Its Fermi level lies about 0.4 eV below a gap of about 1.0 eV, with 1 hole between them for every 15 atoms."]}, "run_times": {"relaxation_and_ground_state": ["The learned potential PET-MAD, first guess at the structure, which DFT may not use (15 atoms): 27 s on 4 vCPUs (AMD EPYC).", "r²SCAN single point, 5 runs (15 atoms): from 12 s (5×5×5 k-mesh, light settings) to 38 s (7×7×7 k-mesh) on 4 vCPUs (AMD EPYC), summing to 2.0 min.", "r²SCAN relaxation (15 atoms, 5×5×5 k-mesh, 5 steps): 11 s on 16 vCPUs (AMD EPYC).", "r²SCAN relaxation (15 atoms, 4×4×4 k-mesh, 6 steps): 22 s on 4 vCPUs (AMD EPYC).", "r²SCAN single point with band energies (15 atoms, 6×6×6 k-mesh, bands at 101 k-points): 15 s on 16 vCPUs (AMD EPYC).", "Together these used 18 vCPU-minutes."]}}